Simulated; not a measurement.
{"formula": "Y4Ni3Ga16", "space_group": "P4/mmm", "property": "Bader charges", "method": {"name": "r²SCAN, with Bader's analysis of the density", "program": "our DFT code", "known_error": "In our tests on over 100 crystals, our DFT code's and VASP's mean charges of an element differed by 0.01 e in the median, and by about 0.3 e at most, in perchlorates, where our DFT code's match a calculation with all the electrons."}, "notes": ["Sites are numbered by element in the order of the structure's list, and are given only where an element's atoms differ by 0.05 e or more.", "A Bader charge is not an oxidation state: in a salt it's usually smaller, and in an alloy it also counts how the atoms share the space.", "Our own script averages the atoms' charges, and gives any maximum of the density on a bond between two like atoms of a non-metal or metalloid to those atoms.", "Electrons between the atoms, as in an electride, count as an atom's unless the density has a maximum there."], "values": {"mean_charges_e": {"Y": 1.53, "Ni": -0.53, "Ga": -0.28}, "charges_of_unlike_sites_e": {"Ni1": -0.47, "Ni2": -0.56, "Ga1": -0.46, "Ga2": -0.5, "Ga3": -0.45, "Ga4": -0.1}, "mean_basin_volumes_Å3": {"Y": 15.1, "Ni": 14.5, "Ga": 18.3}}, "structure": {"cell": {"a": 6.024, "c": 10.949}, "sites": [["Y", "4i", 0, 0.5, 0.1928], ["Ni", "1a", 0, 0, 0], ["Ni", "2e", 0, 0.5, 0.5], ["Ga", "2g", 0, 0, 0.2263], ["Ga", "2h", 0.5, 0.5, 0.1985], ["Ga", "4j", 0.283, 0.283, 0], ["Ga", "8r", 0.2539, 0.2539, 0.3828]], "relaxed_in": "r²SCAN", "starting_structure": "a calculated one from the Alexandria database"}, "ground_state": {"method": "r²SCAN", "program": "our DFT code", "energy_above_hull_meV_per_atom": 17, "magnetic_order": "none"}, "run_times": {"this_property": ["Our DFT code, r²SCAN single point with Bader charges (23 atoms, 216 k-points): 46 s on 16 vCPUs (Intel Xeon)."]}}